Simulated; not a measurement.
{"formula": "La2ZnSnO6", "space_group": "R-3", "property": "surface energy and band edges", "of": {"face": "(0 0 0 1)", "termination": "half a plane of Zn, with LaO3 at 1.14 Å beneath it as cut"}, "method": {"name": "r²SCAN on a slab, with HSE06 for the band edges that are marked so", "program": "dft", "known_error": "In our tests on ten faces, ionisation energies were on average 0.4 eV off in HSE06 and 0.8 in r²SCAN, and up to 1.1 and 1.7 too low (MgO), and seven faces' affinities 0.3 and 0.4 eV off on average, and up to 0.9 and 1.2; the surface energy is untested."}, "notes": ["The band edges are the crystal's own, and leave out the face's states in the gap.", "The cut leaves half of one plane on each side, and a face that ends in a whole plane can have very different values.", "The cut breaks 21.0 La–O (2.85 Å) and 10.5 Zn–O (2.09 Å) bonds per nm², for the two new faces together.", "The slab is bare and stoichiometric. A learned potential (PET-OMat) chose its cut and starting positions, from which r²SCAN relaxed it, with its middle held. A reconstruction may have been missed.", "The values leave out spin–orbit coupling.", "The remaining notes are on the crystal's structure and ground state.", "The gap in r²SCAN is typically 20 to 30% too narrow, by our tests."], "values": {"surface_energy_J_per_m2": 1.04, "ionisation_energy_eV": 5.11, "electron_affinity_eV": 1.37, "ionisation_energy_hse06_eV": 5.82, "electron_affinity_hse06_eV": 1.02, "gap_at_face_eV": 3.22, "empty_surface_states_below_conduction_bottom_eV": 0.53, "tensile_surface_stress_averaged_over_directions_N_per_m": -0.8, "outer_atoms_move_out_from_slab_middle_A": {"Zn": -0.51}}, "structure": {"cell": {"a": 5.743, "c": 13.698}, "sites": [["La", "6c", 0, 0, 0.2499], ["Zn", "3a", 0, 0, 0], ["Sn", "3b", 0, 0, 0.5], ["O", "18f", 0.0057, 0.4165, 0.2503]], "relaxed_in": "r²SCAN", "starting_structure": "a calculated one from the Alexandria database", "slab": {"atoms": 100, "thickness_A": 22.8, "surface_cell": {"a": 5.74, "b": 9.95, "gamma": 90.0}}}, "ground_state": {"method": "r²SCAN", "program": "dft", "energy_above_hull_meV_per_atom": 38, "magnetic_order": "none"}, "run_times": {"this_property": ["The learned potential PET-OMat, first guess at the structure, which DFT may not use (10 atoms): 7 s on 4 vCPUs (Intel Xeon).", "The learned potential PET-OMat, screening and relaxations of candidate slabs, 3 runs (at most 128 atoms): from 84 s (1 face) to 7.8 min (13 faces) on 16 vCPUs, summing to 11 min.", "r²SCAN relaxation in a fixed cell, 6 runs (6 k-points, cell with vacuum): from 15 s (40 atoms, 5 steps) to 58 s (100 atoms, 7 steps) on 16 vCPUs, summing to 3.0 min.", "r²SCAN single point, 10 runs: from 8 s (40 atoms, 6 k-points, cell with vacuum) to 78 s (100 atoms, 12 k-points, cell with vacuum) on 16 vCPUs, summing to 3.5 min.", "r²SCAN single point, 2 runs (10 atoms, 108 k-points): 9 to 15 s each on 4 vCPUs.", "r²SCAN single point with band energies, 3 runs (12 k-points, cell with vacuum): from 54 s (60 atoms, bands at 29 k-points) to 90 s (100 atoms, bands at 22 k-points) on 16 vCPUs (AMD EPYC), summing to 3.4 min.", "r²SCAN single point with band energies, 2 runs (10 atoms, bands at 1 k-point): 4 s (50 k-points) and 5 s (4×4×4 k-mesh) on 4 vCPUs (AMD EPYC).", "HSE06 single point, 4 runs: from 8 s (10 atoms, 50 k-points) to 89 s (40 atoms, 6 k-points, cell with vacuum) on 16 vCPUs, summing to 4.0 min.", "Together these used 6.6 vCPU-hours.", "These runs were for 3 cuts of its faces together."]}}